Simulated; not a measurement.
{"formula": "Ag2IrCl8", "space_group": "C2/m", "property": "refractive index and optical absorption", "method": {"name": "r²SCAN+rVV10 by independent particles, moved to HSE06's gap, without excitons, local fields, phonons or spin–orbit coupling", "program": "dft", "known_error": "Our tests don't cover a spectrum that fails its checks."}, "notes": ["Coordinates of k are in the reciprocal axes of the conventional cell.", "The remaining notes are on the crystal's structure and ground state.", "The ground state's two gaps alone don't show whether spin–orbit coupling has inverted the bands.", "Without a U, the gap in r²SCAN+rVV10 of a compound with moments on an open d shell can be several times too narrow.", "The magnetic orders were compared without spin–orbit coupling, which is strong on Ir, and can change which is lowest.", "r²SCAN+rVV10 can choose the wrong magnetic order, or give one to a crystal that really has none."], "caution": "Some of these results are doubtful; see the notes after them.", "values": {"refractive_index_at_589_nm": null, "onset_of_direct_absorption_at_1_per_μm_eV": null}, "structure": {"cell": {"a": 10.374, "b": 9.064, "c": 6.66, "beta": 113.41}, "sites": [["Ag", "4i", 0.1536, 0, 0.5791], ["Ir", "2a", 0, 0, 0], ["Cl", "4i", 0.2268, 0, 0.2688], ["Cl", "4i", 0.3963, 0, 0.8693], ["Cl", "8j", 0.0646, 0.178, 0.8048]], "relaxed_in": "r²SCAN+rVV10", "starting_structure": "a calculated one from the Alexandria database"}, "ground_state": {"method": "r²SCAN+rVV10", "program": "dft", "energy_above_hull_meV_per_atom": 87, "magnetic_order": "ferromagnetic", "kind_of_order_is_decided_in_this_method": false}, "notes_on_the_results": {"notes": ["The unshifted direct gap is under 0.15 eV. The dipoles grow as one over that gap, and a shift doesn't shrink them, so the absorption near the edge can be far too high. So none of the figures in these notes is given as a value.", "Optical spectrum by independent particles, in the DFT code with r²SCAN+rVV10, without excitons, local fields, phonons or spin–orbit coupling. Every transition is moved up by 0.90 eV, which makes the least direct gap 1.04 eV, as in HSE06. The band gap in HSE06 is 0.95 eV, and without phonons nothing is absorbed between the two.", "The transition across r²SCAN+rVV10's least direct gap, at a point near k = (0, 0.38, 0.5), is forbidden or nearly so: its Kane energy 2|p|²/m is under 0.01 eV. The first one at that point whose mean Kane energy is 1 eV or more lies 1.15 eV higher.", "Averaged over polarisations, absorption reaches 1 per μm (10⁴ cm⁻¹) at 1.20 eV, which is 0.25 eV above the band gap of 0.95 eV, and 10 per μm at 1.55 eV. At 589 nm (2.10 eV) it is 3.1 per μm.", "Some polarisation reaches 1 per μm at 1.06 eV, and at 1.41 eV all of them do, a spread of 0.35 eV. The first polarisation lies at 54° from a and the last nearly perpendicular to the ab plane, 44° apart. In between, the strongest absorption falls back to 1.3 per μm, at 1.18 eV.", "Up to 8 eV, the mean ε₂, smoothed by 0.1 eV, has 6 peaks, of which the lowest in energy and the most prominent are 4.0 at 1.7 eV, 7.0 at 2.5 eV, 6.2 at 3.1 eV and 3.8 at 6.1 eV.", "With the ions held, the mean permittivity is 6.10 in the static limit, for a long-wave index of 2.47 and a birefringence of 0.906. At 589 nm the mean refractive index is 2.74 (1.78 along b, 2.03 at 14° from c and 3.91 at 37° from a), with a birefringence of 2.126. That photon's energy lies above the direct gap, so the index there is the real part of a complex one, and can change fast with the wavelength. The mean index rises by 0.6524 from 656 to 486 nm, for an Abbe number of 2.7, which doesn't count, since the crystal absorbs at or near those wavelengths.", "Sunlight (AM1.5G) offers 50.9 mA/cm² above the band gap of 0.95 eV, of which a film 500 nm thick on a mirror, with no reflection at its front, absorbs 41.2 by direct transitions. With only the radiative loss of a perfect absorber with that gap, the film's efficiency would be 25.0%.", "The shift exceeds the gap that it corrects, so the strength of the absorption near the edge is uncertain. In a magnet one shift for all transitions is crude, and those within an ion's own shell, which colour many such crystals, are missing. Local fields would lower the index and the absorption most for light polarised perpendicular to its layers. If p, d or f levels of Ir form a band edge, spin–orbit coupling mixes them, which can brighten a weak or forbidden transition, though not one that parity forbids, and can shrink the spread between polarisations.", "The remaining notes are on the crystal's structure and ground state.", "The magnetic order is undecided, since the lowest states are too close to rank with confidence."]}, "run_times": {"this_property": ["HSE06 single point with band energies, 2 runs (11 atoms, 36 k-points, bands at 7 k-points, spin-polarised): 34 to 37 s each on 16 vCPUs (Intel Xeon).", "PBEsol+U single point, 2 runs (11 atoms, 12 k-points, spin-polarised): 6 to 7 s each on 4 vCPUs (Intel Xeon).", "PBEsol+U search for the lowest filling of the orbitals (11 atoms, 12 k-points, spin-polarised, light settings): 69 s on 4 vCPUs (Intel Xeon).", "r²SCAN+rVV10 single point with independent-particle optics (11 atoms, 324 k-points, 114 bands, k·p interpolation between the k-points, spin-polarised): 55 s on 16 vCPUs (Intel Xeon).", "r²SCAN+rVV10 single point with independent-particle optics (11 atoms, 324 k-points, 1 k-point for the optics, 20 empty bands, spin-polarised): 49 s on 16 vCPUs (Intel Xeon).", "Together these used 52 vCPU-minutes."]}}